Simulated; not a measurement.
{"formula": "Mn2CrTaO6", "space_group": "R3", "property": "altermagnetism and spin splitting", "method": {"name": "r²SCAN+U (U = 1.7 eV on Mn and 1 eV on Cr)", "program": "dft", "known_error": "Its classing of a given order agreed with a second analysis for all 137 antiferromagnets in our tests, so it is as sure as the calculated order and structure."}, "notes": ["The values leave out spin–orbit coupling.", "The remaining notes are on the crystal's structure and ground state.", "In our tests on oxides, the gap in r²SCAN with a U missed measured ones by 0.5 eV on average, and was about as often too wide as too narrow.", "r²SCAN+U can choose the wrong magnetic order, or give one to a crystal that really has none."], "structure": {"cell": {"a": 5.252, "c": 13.742}, "sites": [["Mn", "3a", 0, 0, 0], ["Mn", "3a", 0, 0, 0.493], ["Cr", "3a", 0, 0, 0.7157], ["Ta", "3a", 0, 0, 0.2176], ["O", "9b", 0.0571, 0.3426, 0.2915], ["O", "9b", 0.0588, 0.7135, 0.7915]], "relaxed_in": "r²SCAN+U (U = 1.7 eV on Mn and 1 eV on Cr)", "starting_structure": "a calculated one from the Alexandria database"}, "values": {"is_altermagnet": false, "largest_spin_moment_within_a_sphere_μB": 4.16}, "ground_state": {"method": "r²SCAN+U", "program": "dft", "energy_above_hull_meV_per_atom": 44, "magnetic_order": "antiferromagnetic"}, "notes_on_the_results": {"notes": ["In the calculated order, spins are parallel out to 3.06 Å, and opposed in all of the Cr–Mn1 pairs at 3.11 Å and in all of the Cr–Mn2 pairs at 3.39 Å. An element's sites are numbered as they come in the structure. The real crystal's pattern can be another.", "It isn't an altermagnet, since a translation takes one spin's atoms to the other's, which makes the two spins' bands the same at every k-point. None of the orders that were searched is one."]}}